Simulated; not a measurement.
{"formula": "Zn2PaBr8", "space_group": "C2/m", "property": "electric field gradients and quadrupole couplings", "method": {"name": "r²SCAN+rVV10", "program": "dft", "known_error": "In our tests on 74 crystals, none a known magnet or with a U, 83 quadrupole couplings lay typically 10% from the measured ones, but small ones can be far off, and in four salts with nearly degenerate d orbitals Fe's Mössbauer splittings were mostly 1.6 to 3 times too large."}, "notes": ["The gradients are for atoms at rest. Vzz is the tensor's principal value of largest size. A coupling is the size of eQVzz/h, for the isotope's tabulated quadrupole moment Q (Stone, IAEA, INDC(NDS)-0833, 2021). A site's number counts its element's sites in the structure's order.", "Spin–orbit coupling is left out, which can move the gradients at and beside Pa. In our tests it moved some heavy elements' by next to nothing, and Bi's in Bi₂Se₃ by over half.", "The gradients are those of the magnetic state, whose order, uneven filling of the orbitals or slight distortion can give a site a gradient or an asymmetry that the structure's symmetry forbids. Where it makes a site's atoms differ, the largest is given. An NQR line leaves out the hyperfine field of that order, which would split it.", "The remaining notes are on the crystal's structure and ground state.", "Few compounds of Pa have been made, so a missing competing phase is likelier than usual.", "A partly filled 5f shell has several states in r²SCAN, and a calculation can end in one that is up to 0.1 eV per atom above the lowest, with another gap and another ranking of the magnetic orders.", "r²SCAN puts the filled 5f levels of protactinium too high and the empty ones too low, so the real gap may be much wider than r²SCAN's, as it was by 1.5 to 2 eV in our tests of three dioxides.", "With spin–orbit coupling a gap in r²SCAN+rVV10 is usually too narrow, so it needn't be nearer the real one than the gap without.", "r²SCAN+rVV10 can choose the wrong magnetic order, or give one to a crystal that really has none."], "caution": "Some of these results are doubtful; see the notes after them.", "values": {"sites": {"Zn": {"Vzz_1e21_V_per_m2": -1.59, "asymmetry": 0.65, "isotope": "67Zn", "quadrupole_coupling_size_MHz": 4.69, "highest_NQR_line_MHz": 1.31}, "Pa": {"Vzz_1e21_V_per_m2": null}, "Br1": {"Vzz_1e21_V_per_m2": -25.1, "asymmetry": 0.17, "Vzz_axis": "along b", "isotope": "79Br", "quadrupole_coupling_size_MHz": 187, "highest_NQR_line_MHz": 93.9}, "Br2": {"Vzz_1e21_V_per_m2": 5.71, "asymmetry": 0.05, "Vzz_axis": "towards a neighbouring Pa", "isotope": "79Br", "quadrupole_coupling_size_MHz": 42.6, "highest_NQR_line_MHz": 21.3}, "Br3": {"Vzz_1e21_V_per_m2": 20.3, "asymmetry": 0.92, "Vzz_axis": "towards a neighbouring Zn", "isotope": "79Br", "quadrupole_coupling_size_MHz": 151, "highest_NQR_line_MHz": 85.8}}}, "structure": {"cell": {"a": 7.239, "b": 11.282, "c": 10.118, "beta": 105.61}, "sites": [["Zn", "4i", 0.0471, 0, 0.6611], ["Pa", "2a", 0, 0, 0], ["Br", "4i", 0.2576, 0, 0.514], ["Br", "4i", 0.3729, 0, 0.1476], ["Br", "8j", 0.0819, 0.1706, 0.8121]], "relaxed_in": "r²SCAN+rVV10", "starting_structure": "a calculated one from the Alexandria database"}, "ground_state": {"method": "r²SCAN+rVV10", "program": "dft", "energy_above_hull_meV_per_atom": 62, "magnetic_order": "ferromagnetic", "kind_of_order_is_decided_in_this_method": false}, "notes_on_the_results": {"notes": ["In 10²¹ V/m², Vzz comes out as −31.6 (asymmetry 0.57) at Pa. That isn't given as a value, since the f shell may be partly filled, and this calculation can't be relied on for which of its orbitals are filled.", "By Löwdin's projections, Br1's p orbital along the axis of Vzz holds 1.98 electrons, and the two across it 1.79 each on average; Br2's p orbital along the axis of Vzz holds 1.71 electrons, and the two across it 1.80 each on average; Br3's p orbital along the axis of Vzz holds 1.73 electrons, and the two across it 1.82 each on average. These counts move charge from anions to cations, so they compare only between sites with like neighbours, and to about 0.03 electron. In our tests an imbalance of under 0.2 electron followed the gradient poorly.", "Where the asymmetry is near 1, Vzz's sign and axis say little.", "The remaining notes are on the crystal's structure and ground state.", "The ground state's moments on protactinium are the spins alone, without the orbital moments that spin–orbit coupling brings. The real moments on protactinium, and their order, may be quite different, or they may vanish.", "The magnetic order is undecided, since the lowest states are too close to rank with confidence."]}, "run_times": {"this_property": ["r²SCAN+rVV10 single point with electric field gradients (11 atoms, 96 k-points, spin-polarised): 30 s on 16 vCPUs (Intel Xeon).", "r²SCAN+rVV10 single point (11 atoms, 96 k-points, spin-polarised): 36 s on 16 vCPUs (Intel Xeon).", "Together these used 18 vCPU-minutes."]}}